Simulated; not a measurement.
{"formula": "K2MnBr6", "space_group": "P2_1/c", "property": "magnetic ground state among collinear orders", "method": {"name": "r²SCAN+U+rVV10 (U = 1.7 eV on Mn)", "program": "dft", "known_error": "On oxides and halides with a U in our tests, it told rightly whether a magnet has a net moment or is an antiferromagnet in 158 of 184, missed measured ordered moments by 0.3 μB on average, and gave an order to 10 of 11 that really have none. Its competing phases and elements may have used any of our builds. Put on one zero, their energies agreed within 0.13 meV per atom in nine of ten, but about one magnetic run in fifty ended in another state."}, "notes": ["The moments are spins alone, and a site's is that within a sphere whose radius is about 0.4 of its atom's shortest bond.", "A label such as Br1 counts that element's sites, in the structure's order.", "In our tests on five chlorides and bromides, the gap in r²SCAN with a U was up to 1.5 eV too narrow."], "caution": "Some of these results are doubtful; see the notes after them.", "structure": {"cell": {"a": 7.072, "b": 7.08, "c": 12.717, "beta": 124.42}, "sites": [["K", "4e", 0.239, 0.0262, 0.7505], ["Mn", "2a", 0, 0, 0], ["Br", "4e", 0.1995, 0.2195, 0.4911], ["Br", "4e", 0.2644, 0.7088, 0.4846], ["Br", "4e", 0.2652, 0.5069, 0.7361]], "relaxed_in": "r²SCAN+U+rVV10 (U = 1.7 eV on Mn)", "starting_structure": "a guess, made by putting other elements into another crystal's structure, and relaxing or resizing it with learned potentials"}, "values": {"magnetic_order": "ferromagnetic", "kind_of_order_is_decided_in_this_method": true, "net_moment_μB_per_formula_unit": 3.0, "magnetisation_T": 0.13, "site_moments_μB": {"Mn": 3.57, "Br1": -0.1, "Br2": -0.1, "Br3": -0.09}, "list_of_orders": [{"order": "parallel spins", "energy_meV_per_magnetic_atom": 0}, {"order": "spins opposed in none of the Mn–Mn pairs at 7.08 Å and half at 7.22 Å", "energy_meV_per_magnetic_atom": 1.0}, {"order": "spins opposed in half of the Mn–Mn pairs at 7.08 Å and none at 7.22 Å", "energy_meV_per_magnetic_atom": 1.8}, {"order": "spins opposed in half of the Mn–Mn pairs at 7.08 Å and all at 7.22 Å", "energy_meV_per_magnetic_atom": 1.9}, {"order": "spins opposed in all of the Mn–Mn pairs at 7.08 Å and half at 7.22 Å", "energy_meV_per_magnetic_atom": 3.1}]}, "ground_state": {"method": "r²SCAN+U+rVV10", "program": "dft", "energy_above_hull_meV_per_atom": 45}, "notes_on_the_results": {"notes": ["By their coarse meshes of k-points, the list's energies can be several meV off.", "This is the lowest state found from eight collinear starts. The list's distances and energies, per Mn, are from rougher runs with fewer k-points, on the structure relaxed from parallel spins. With the full k-points, and relaxed only where that promised a gain, the best other state of short period (spins opposed in half of the pairs at 7.08 Å and none at 7.22 Å) lies 1.8 meV per Mn higher. An order that turns over less often, as with two layers up and two down, or unevenly, as with one spin in four, lies closer to parallel spins, at +1.0 meV per Mn with the full k-points, but isn't counted as the best other state. The list leaves out further states, from +2.0 up.", "The electrons with a U may settle in several states, and this is the lowest that a search found in this cell."]}}